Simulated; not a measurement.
{"molecule": "ReF6", "what": "The cross section and rate for the ionisation of rhenium hexafluoride by electrons, with its polarisability, in the gas", "formula": "F6Re", "about": "Each species is calculated as one molecule in vacuum, in its lowest form found. Molecules are chosen to fill series, and some have never been made.", "series": ["The ions of MF6, in the gas", "The ions of ReFₙ, in the gas"], "method": {"structure": "The lowest form found of the neutral, a doublet, from starts that the learned potential OrbMol-v2 proposed. It was relaxed in ωB97X-D3(BJ), in PySCF.", "cross_section": "The binary-encounter-Bethe (BEB) model of Kim and Rudd (Phys. Rev. A 50, 3954), a formula with no fitted constant, on the binding and kinetic energies of Hartree–Fock orbitals from PySCF 2.15.1. Those are in def2-TZVP. The level with the largest share (97%) of the orbital that ωB97X-D3(BJ)'s ion lacks is moved to ωB97M-V's vertical ionisation energy, as is any that lies above that, and the others keep Hartree–Fock's energies, which are often too deep. The rates depend strongly on those levels, so they're rougher than the peak. It's the total over all the ions that a collision gives, but leaves out excitation followed by autoionisation. Orbitals of like energies are listed together. Atoms beyond Ne have that basis uncontracted, and SBKJC core potentials, after Huo and Kim (Chem. Phys. Lett. 319, 576). Ionisation from those cores is left out.", "on_G₀W₀'s_levels": "The same sum, on ωB97X-D3(BJ)'s orbitals in that basis, with their binding energies from PySCF's G₀W₀ (density-fitted, by analytic continuation), and with no level moved. Each estimates a band of the photoelectron spectrum, without spin–orbit coupling, though beyond about 20 eV a real band often breaks up into satellites. Levels that DFT puts deeper than 40 eV only keep DFT's energies, and are marked so. A level's make-up is Löwdin's, in the free atoms' orbitals. Each spin has levels of its own, which only roughly stand for the ion's multiplets.", "dipole_and_polarisability": "ωB97M-V without its VV10 term, in PySCF, with all electrons in x2c-TZVPPall and diffuse functions. The polarisability is the electronic part alone, from the dipole in small static fields."}, "checks_against_measurements": ["On 1 measured peak cross section of a transition metal's compound, BEB on Hartree–Fock's levels is off by 0.30 Å² (2.0%), but that is too few to judge. BEB on G₀W₀'s levels is off by 9.7%.", "The rates, and the cross sections away from the peak, aren't checked.", "On 23 measured first photoelectron bands of transition metals' compounds (mostly closed shells), G₀W₀ is off by a mean of 0.25 eV (2.6%) and at most 0.7 eV, which passes the limit of 5% that was set beforehand. Their deeper levels aren't checked.", "On 16 measured polarisabilities (of hydrides, halides, three metallocenes and OsO4), ωB97M-V is off by a mean of 0.31 Å³ (3.6%), which passes the limit of 6% that was set beforehand, as do its trends. It had no case like this one, so this counts as unchecked."], "doubts": ["Some of these results are doubtful; see the notes after them."], "vertical_ionisation_energy_eV": {"ωB97M-V": 11.55, "PBE0-D3(BJ)": 11.28, "r²SCAN-D4": 10.7, "B2GP-PLYP-D3(BJ)": 10.95, "CCSD(T)": 11.22}, "Hartree–Fock_orbitals_[binding_eV,kinetic_eV,electrons]": [[15.1, 85.4, 1, "moved to the ionisation energy"], [18.3, 90.4, 4], [18.7, 87.5, 6], [19.1, 87.9, 6], [19.6, 86.8, 2], [20.2, 82.4, 6], [21.4, 69.8, 1], [21.8, 78.1, 2], [22.1, 69.0, 4], [23.1, 77.5, 3], [23.5, 63.2, 1], [23.5, 77.5, 1], [44.1, 109.2, 6], [45.1, 103.3, 5], [45.6, 102.3, 1], [65.9, 54.4, 2], [68.0, 54.2, 4], [110.4, 40.3, 2], [717.5, 1013.4, 12]], "BEB_cross_section_Å²": {"12 eV": 0.0105, "15 eV": 0.0856, "20 eV": 0.353, "30 eV": 2.78, "50 eV": 5.98, "70 eV": 7.53, "100 eV": 8.46, "200 eV": 8.22, "500 eV": 5.66, "1000 eV": 3.66}, "its_peak": {"eV": 130, "Å²": 8.66}, "BEB_rate_coefficient_for_Maxwellian_electrons_m³_per_s": {"kT = 2 eV": {"value": 1.4e-17, "with_the_methods'_highest_and_lowest_ionisation_energies": [1.4e-17, 2.2e-17]}, "kT = 3 eV": {"value": 2e-16, "with_the_methods'_highest_and_lowest_ionisation_energies": [2e-16, 2.5e-16]}, "kT = 5 eV": {"value": 2.7e-15, "with_the_methods'_highest_and_lowest_ionisation_energies": [2.7e-15, 2.9e-15]}, "kT = 10 eV": {"value": 2.7e-14, "with_the_methods'_highest_and_lowest_ionisation_energies": [2.7e-14, 2.8e-14]}}, "on_G₀W₀'s_levels": {"G₀W₀_levels_[binding_eV,kinetic_eV,electrons,make-up]": [[11.2, 84.4, 1, "53% Re 5d, 44% F 2p"], [15.4, 93.1, 3, "100% F 2p"], [15.7, 91.9, 4, "100% F 2p"], [16.1, 88.8, 6, "99% F 2p"], [16.4, 89.3, 5, "99% F 2p"], [17.2, 83.9, 6, "97% F 2p"], [18.7, 66.0, 2, "69% F 2p, 30% Re 5d"], [18.7, 79.8, 2, "87% F 2p"], [19.1, 65.2, 4, "64% F 2p, 34% Re 5d"], [19.8, 78.3, 3, "69% F 2p, 22% Re 5d"], [20.1, 79.0, 1, "68% F 2p, 22% Re 5d"], [37.4, 110.8, 6, "98% F 2s"], [38.2, 103.8, 6, "83% F 2s"], [59.4, 53.9, 5, "97% Re 5p", "DFT's"], [60.1, 53.9, 1, "97% Re 5p", "DFT's"], [97.8, 40.7, 2, "98% Re 5s", "DFT's"], [675.5, 1012.9, 12, "100% F 1s", "DFT's"]], "BEB_cross_section_Å²": {"12 eV": 0.0216, "15 eV": 0.103, "20 eV": 1.3, "30 eV": 4.71, "50 eV": 8.47, "70 eV": 10.1, "100 eV": 11.0, "200 eV": 10.3, "500 eV": 6.92, "1000 eV": 4.44}, "its_peak": {"eV": 118, "Å²": 11.1}, "BEB_rate_coefficient_for_Maxwellian_electrons_m³_per_s": {"kT = 2 eV": 3.1e-17, "kT = 3 eV": 4.7e-16, "kT = 5 eV": 5.4e-15, "kT = 10 eV": 4.4e-14}, "agreement": "Its first level, at 11.16 eV, is 2% below ωB97M-V's vertical ionisation energy without its spin–orbit shift. Its peak is 28% above that on Hartree–Fock's levels, and its rate at kT = 3 eV is 131% above theirs."}, "in_ωB97M-V": {"dipole_moment_D": 0.0, "mean_polarisability_Å³": 7.18}, "atoms_in_ωB97X-D3(BJ)_Å": "Re 0.000 0.000 0.000; F -1.230 -1.302 -0.351; F 1.222 -0.860 -1.081; F 1.230 1.301 0.351; F -1.223 0.860 1.080; F 0.550 -1.003 1.418; F -0.550 1.004 -1.418", "notes_on_the_results": {"doubts": ["CCSD(T) is unsure, since its triples move it by 0.93 eV for the vertical ionisation energy."]}, "run_times": ["ωB97X-D3(BJ) relaxations of a neutral species, with its vibrations, and its single points in four functionals and with spin–orbit coupling, and its ions at that structure, its Hartree–Fock orbitals and its dipole in small fields, in PySCF (7 atoms): 1,444 s on 8 vCPUs (Intel Xeon).", "ωB97X-D3(BJ) single points of a neutral and its cation, with the neutral's Hartree–Fock orbitals and G0W0 levels, in PySCF (7 atoms): 108 s on 8 vCPUs (AMD EPYC)."]}